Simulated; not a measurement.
{"formula": "Mg4PtAu3", "space_group": "P4/mmm", "property": "plasma frequency and Fermi velocity", "method": {"name": "r²SCAN", "program": "The DFT code and BoltzTraP2 26.3.1", "known_error": "In our tests on 28 metals, its plasma frequencies missed the measured ones by 13% in the median and were mostly too high, most of all in the magnets Fe and FeSn, at 1.7 and 2.6 times the measured."}, "notes": ["BoltzTraP2 interpolated the bands from 900 irreducible k-points. The sums over the Fermi surface are at 300 K, without spin–orbit coupling. The plasma frequency is Drude's, unscreened. All electrons are taken to have one mean free path λ, which isn't calculated. Correlations that make electrons heavier are left out."], "values": {"plasma_frequency_eV": 7.51, "rms_fermi_velocity_1e5_m_per_s": 11.5, "resistivity_times_mean_free_path_1e-16_ohm_m2": 10.5, "lowest_plasma_frequency_eV": 6.59, "highest_plasma_frequency_eV": 7.93, "resistivity_times_mean_free_path_along_best_axis_1e-16_ohm_m2": 9.5, "resistivity_times_mean_free_path_along_worst_axis_1e-16_ohm_m2": 13.2}, "structure": {"cell": {"a": 3.236, "c": 12.974}, "sites": [["Mg", "2g", 0, 0, 0.1158], ["Mg", "2g", 0, 0, 0.3718], ["Pt", "1c", 0.5, 0.5, 0], ["Au", "1d", 0.5, 0.5, 0.5], ["Au", "2h", 0.5, 0.5, 0.2436]], "relaxed_in": "r²SCAN", "starting_structure": "a calculated one from the Alexandria database"}, "ground_state": {"method": "r²SCAN", "program": "dft", "energy_above_hull_meV_per_atom": 7, "magnetic_order": "none"}, "notes_on_the_results": {"notes": ["The plasma frequency is 7.93 eV in the ab plane and 6.59 along c, with a root mean square of 7.51. On their own k-mesh, these sums have 0.28 states per eV and atom at the Fermi level.", "The resistivity times λ is 9.50 × 10⁻¹⁶ Ω m² in the ab plane and 13.2 along c, with a harmonic mean of 10.5."]}, "run_times": {"this_property": ["r²SCAN single point with band energies, 2 runs (8 atoms, 324 k-points): 13 s (bands at 72 k-points) and 13 s (bands at 162 k-points) on 4 vCPUs (AMD EPYC).", "r²SCAN single point with band energies, 5 runs (8 atoms, 324 k-points): from 10 s (bands at 360 k-points) to 15 s (bands at 900 k-points) on 16 vCPUs (AMD EPYC), summing to 58 s.", "BoltzTraP2, band interpolation and Boltzmann transport, 4 runs (8 atoms, 7 bands): from 12 s (72 irreducible k-points) to 18 s (900 irreducible k-points) on 4 vCPUs (AMD EPYC), summing to 59 s.", "Together these used 21 vCPU-minutes."]}}